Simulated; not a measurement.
{"formula": "Mn(PF6)2", "space_group": "P-1", "property": "dielectric response", "method": {"name": "r²SCAN+U+rVV10 (U = 1.7 eV on Mn) finite displacements for the vibrations and the Born charges, by forces and Berry phases, and HSE06 perturbation theory for the electronic permittivity, at 0 K, in its magnetic order", "program": "dft", "known_error": "In our tests of this method on magnetic insulators in which HSE06 gave a value, most of them with a U, the electronic permittivity was typically 5% from the measured one (12 crystals, whose mean errors reached 10%), and the static one typically 7% (15, many measured at room temperature, whose mean errors reached 21%), but no tested crystal was made of layers or chains."}, "notes": ["Perturbation theory here doesn't take r²SCAN with spin, so the electronic permittivity is HSE06's, on the same structure.", "The indices and the reflectance, at normal incidence, hold well below the gap and above the vibrations, and the polarisability is by Clausius and Mossotti's relation. A single permittivity is a mean over directions, and the single index and the reflectance follow from the mean electronic permittivity. The principal indices are listed lowest first, and the birefringence is their spread.", "Tensors have x along a and y in the plane of a and b, and a Born tensor is that of the atom at its site's listed position, with a row for each direction of the field. An element's sites are numbered in the structure's order.", "The listed frequencies are harmonic, at Γ and transverse, with each degenerate set given once. Stability away from Γ wasn't calculated.", "The remaining notes are on the crystal's structure and ground state.", "In our tests on five chlorides and bromides, the gap in r²SCAN with a U was up to 1.5 eV too narrow. We have tested no fluoride, whose gap may be several eV too narrow.", "r²SCAN+U+rVV10 can choose the wrong magnetic order, or give one to a crystal that really has none."], "values": {"static_permittivity": 4.48, "electronic_permittivity": 1.98, "ionic_permittivity": 2.5, "refractive_index": 1.41, "principal_refractive_indices": [1.401, 1.407, 1.411], "birefringence": 0.01, "reflectance_below_the_gap": 0.028, "electronic_polarisability_Å3_per_formula_unit": 10.0, "static_permittivity_tensor": [[4.62, 0, 0.18], [0, 4.86, -0.12], [0.18, -0.12, 3.96]], "electronic_permittivity_tensor": [[1.98, 0, 0], [0, 1.99, 0], [0, 0, 1.96]], "born_charges_e": [{"site": "Mn", "mean": 2.41, "tensor": [[2.44, -0.04, -0.17], [0.05, 2.59, -0.05], [0.12, -0.04, 2.19]]}, {"site": "P", "mean": 4.05, "tensor": [[4.05, 0.05, 0.16], [-0.05, 4.04, 0.01], [-0.17, 0, 4.07]]}, {"site": "F1", "mean": -0.77, "tensor": [[-0.66, 0.06, -0.18], [0.07, -0.62, 0.12], [-0.22, 0.18, -1.02]]}, {"site": "F2", "mean": -0.99, "tensor": [[-0.71, 0.13, 0.1], [0.17, -1.36, -0.55], [0.12, -0.46, -0.9]]}, {"site": "F3", "mean": -1.0, "tensor": [[-1.29, -0.48, 0.35], [-0.45, -0.88, 0.25], [0.35, 0.23, -0.82]]}, {"site": "F4", "mean": -0.76, "tensor": [[-0.92, -0.22, 0.01], [-0.22, -0.77, 0], [0.06, 0.02, -0.6]]}, {"site": "F5", "mean": -0.76, "tensor": [[-0.69, 0.19, 0.07], [0.17, -0.87, -0.15], [0.12, -0.21, -0.73]]}, {"site": "F6", "mean": -0.98, "tensor": [[-1.01, 0.29, -0.43], [0.29, -0.83, 0.34], [-0.32, 0.27, -1.1]]}], "infrared_active_frequencies_cm-1": [65, 82, 97, 198, 203, 229, 304, 310, 335, 449, 455, 469, 472, 485, 544, 546, 552, 655, 840, 858, 887], "permittivity_that_each_adds": [0.18, 0.14, 0.09, 0.43, 0.37, 0.17, 0.01, 0.01, 0.04, 0.1, 0.1, 0.05, 0.01, 0.18, 0.04, 0.05, 0.01, 0.14, 0.11, 0.13, 0.12], "other_optical_frequencies_cm-1": [79, 96, 110, 132, 135, 178, 307, 317, 322, 446, 460, 466, 472, 479, 541, 548, 557, 705, 845, 873, 938], "highest_polar_longitudinal_frequency_cm-1": 977}, "structure": {"cell": {"a": 4.787, "b": 5.199, "c": 8.165, "alpha": 74.35, "beta": 90.19, "gamma": 62.11}, "sites": [["Mn", "1a", 0, 0, 0], ["P", "2i", 0.2504, 0.5103, 0.7375], ["F", "2i", -0.0039, 0.7179, 0.574], ["F", "2i", 0.0045, 0.712, 0.8562], ["F", "2i", 0.0791, 0.2895, 0.788], ["F", "2i", 0.4157, 0.7145, 0.7163], ["F", "2i", 0.5057, 0.714, 0.3522], ["F", "2i", 0.5039, 0.7171, 0.0714]], "relaxed_in": "r²SCAN+U+rVV10 (U = 1.7 eV on Mn)", "starting_structure": "a guess, made by putting other elements into another crystal's structure, and relaxing or resizing it with learned potentials"}, "ground_state": {"method": "r²SCAN+U+rVV10", "program": "dft", "energy_above_hull_meV_per_atom": 0, "magnetic_order": "antiferromagnetic"}, "notes_on_the_results": {"notes": ["Light that passes straight through the layers has indices of 1.407 and 1.410, which differ by 0.004.", "For a field straight across the layers the static permittivity is 3.96. Of the 2.50 that the ions add to the mean permittivity, 0.43 comes from the vibration at 198 cm⁻¹ (kinetic energy 67% Mn and 32% F) and 0.37 from that at 203 cm⁻¹ (70% Mn and 29% F). The lowest vibration that adds 0.1 or more is at 65 cm⁻¹ (83% F and 16% Mn), and adds 0.18. The polar vibrations' mean frequency, weighted by what each adds and taken over inverse squares, is 159 cm⁻¹.", "The lowest optical vibration's kinetic energy is 83% F and 16% Mn, and the highest one's 52% P and 48% F.", "The structure's symmetry forbids piezoelectricity.", "For comparison, the crystal was relaxed again and calculated wholly in PBEsol, with a U of 3.9 eV on Mn, without dispersion forces. Its volume there is 19.4% larger. Its gap on the k-mesh is then 5.93 eV. That gives a mean electronic permittivity of 1.91 and a static one of 4.20, with the lowest vibration at 53 cm⁻¹. That relaxation, and any run in PBEsol with phonons or Berry phases, count in this record's times, but not in its values."]}, "run_times": {"this_property": ["r²SCAN+U+rVV10 finite-difference Γ-point phonons with their ground state (30 atoms, 36 k-points, spin-polarised): 10 min on 16 vCPUs (AMD EPYC).", "r²SCAN+U+rVV10 single point with Berry-phase polarisation, 46 runs (30 atoms, 45 k-points, spin-polarised): 14 to 43 s each on 16 vCPUs, summing to 22 min.", "HSE06 single point (30 atoms, 12 k-points, spin-polarised): 45 s on 16 vCPUs (Intel Xeon).", "HSE06 DFPT permittivity and Born charges with their ground state (30 atoms, 12 k-points, further k-points of its own for the field's response, spin-polarised): 4.8 min on 32 vCPUs (Intel Xeon).", "PBEsol+U single point (30 atoms, 36 k-points, spin-polarised): 15 s on 16 vCPUs (Intel Xeon).", "PBEsol+U relaxation, 3 runs (30 atoms, spin-polarised): from 14 s (112 k-points, 2 steps) to 65 s (36 k-points, 17 steps) on 16 vCPUs, summing to 97 s.", "PBEsol+U single point with band energies, 2 runs (30 atoms, 112 k-points, spin-polarised): 49 s (bands at 22 k-points) and 68 s (bands at 69 k-points) on 16 vCPUs (Intel Xeon).", "PBEsol+U DFPT Γ-point phonons, permittivity and Born charges with their ground state (30 atoms, 30 k-points, further k-points of its own for the field's response, spin-polarised): 3.8 min on 16 vCPUs (Intel Xeon).", "Together these used 13 vCPU-hours."]}}